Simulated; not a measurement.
{"formula": "CaWO4", "space_group": "I4_1/a", "property": "point defect", "of": {"defect": "O vacancy"}, "method": {"name": "HSE06 supercell at one k-point, with the atoms held where r²SCAN left them after a search in PBEsol, and corrected for its size", "program": "VASP 6.6.1, with our DFT code for the band gap and the permittivities, and pydefect 0.10.1 for the correction", "known_error": "Seven anion vacancies' levels were 0.5 eV from measured ones on average."}, "notes": ["In such a compound of W, HSE06's gap may be too wide as well as too narrow, and the levels' depths err with it.", "The remaining notes are on the crystal's structure and ground state.", "In a wide-gap oxide of Ti, V, Nb, Ta, Mo or W, the gap in r²SCAN is typically 0 to 15% below the measured edge of absorption, by our tests."], "caution": "Some of these results are doubtful; see the notes after them.", "structure": {"origin_choice": 2, "cell": {"a": 5.243, "c": 11.341}, "sites": [["Ca", "4a", 0, 0.25, 0.125], ["W", "4b", 0, 0.25, 0.625], ["O", "16f", 0.1535, 0.0087, 0.711]], "relaxed_in": "r²SCAN", "starting_structure": "a calculated one from the Materials Project"}, "values": {"host_band_gap_eV": 5.68, "stable_charges": [2, 1, 0], "further_charges_may_be_stable": true, "transition_levels": [{"charges": "+2/+1", "above_valence_band_eV": 2.48, "below_conduction_band_eV": 3.2}, {"charges": "+1/0", "above_valence_band_eV": 3.62, "below_conduction_band_eV": 2.06}]}, "ground_state": {"method": "r²SCAN", "program": "our DFT code", "energy_above_hull_meV_per_atom": 0, "magnetic_order": "none"}, "notes_on_the_results": {"notes": ["Charges from +2 to 0 were calculated, in a supercell of 60 atoms whose images lie 10.0 Å apart. There, at one mean-value k-point, away from Γ, VASP relaxed six defect structures with PBEsol, and then, with r²SCAN, the best at each charge that the defect held. A relaxation stops, often at its first step in the second functional, once it is predicted to gain under 4 meV more in the first or 8 meV in the second, and that gain is counted. One that runs out of steps may have up to 50 meV left. The size correction (after Kumagai and Oba) uses a static permittivity of 9.3 to 10.9 by axis. Of two sites it is on the one that is lowest at a charge of +2, by 0.01 eV in PBEsol. Its other charges were started only there, and on another site its levels may differ.", "VASP then ran HSE06 on three of the defect's structures and on the perfect cell, with the atoms held. Those are the states that were stable in r²SCAN or might become so, and the hybrid hasn't tested any other charge. The valence-band top is the perfect cell's highest level, moved by r²SCAN's step from its k-point to the true top, and the gap of 5.7 eV is HSE06's by our DFT code. These values leave out spin–orbit coupling, which narrows the ground state's gap by 0.04 eV.", "As the Fermi level rises through the gap, the defect's charge goes from +2 to +1, then 0. (+2/+1) lies 2.48 eV above the valence-band top and 3.20 eV below the conduction-band bottom. (+1/0) lies 3.62 eV above the valence-band top and 2.06 eV below the conduction-band bottom. No negative state was found to be stable in the gap.", "Counting from the valence-band top, the study from r²SCAN's energies, in the same gap, has (+2/+1) at 2.41 eV; (+1/0) at 3.63 eV.", "At a charge of +2, its nearest W (at first 1.79 Å away) moves about 0.4 Å outwards. At a charge of +1, with one unpaired electron and 82% of the atoms' spin on one W, its nearest W (at first 1.79 Å away) moves about 0.05 Å outwards. At a charge of 0, its nearest W (at first 1.79 Å away) moves by under 0.05 Å on average.", "No run was made at a negative charge, since the search stops where PBEsol shows no level of the defect's own for more electrons, so such a state isn't ruled out.", "The remaining notes are on the crystal's structure and ground state.", "The crystal's relaxation began in space group C2/c with 12 atoms in the primitive cell, and ended within 0.03 Å of the higher symmetry of space group I4_1/a.", "An estimate puts this formula's other structure higher. It rests on a stored DFT result in our DFT code's r²SCAN+rVV10, shifted by a fit to the scale of our DFT code's r²SCAN. Only the shift depends on a structure that a learned potential relaxed."]}, "run_times": {"this_property": ["Our DFT code, r²SCAN single point, 2 runs (12 atoms): 8 s (60 k-points) and 14 s (245 k-points) on 4 vCPUs (AMD EPYC).", "Our DFT code, HSE06 single point with band energies (12 atoms, 32 k-points, bands at 2 k-points): 32 s on 16 vCPUs (AMD EPYC).", "Our DFT code, r²SCAN single point with band energies (12 atoms, 128 k-points, bands at 4 k-points): 10 s on 4 vCPUs (AMD EPYC).", "Our DFT code, r²SCAN DFPT Γ-point phonons, permittivity and Born charges with their ground state (12 atoms, 60 k-points, 60-point k-mesh for the density and further k-points of its own for the field's response): 18 s on 16 vCPUs (AMD EPYC).", "pydefect, finite-size charge corrections, 9 runs: 2 s each on 4 vCPUs (AMD EPYC), summing to 18 s.", "Its runs, timed or not, include those on the perfect crystal, and the semilocal search for the defect's structures."]}}